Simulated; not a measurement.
{"formula": "Na3Ca2BiO6", "space_group": "Fddd", "property": "electric field gradients and quadrupole couplings", "method": {"name": "r²SCAN", "program": "dft", "known_error": "In our tests on 74 crystals, 83 quadrupole couplings of various elements lay typically 10% from the measured ones, and within 25% four times in five, though small ones can be far off."}, "notes": ["The gradients are for atoms at rest. Vzz is the tensor's principal value of largest size. A coupling is the size of eQVzz/h, for the isotope's tabulated quadrupole moment Q (Stone, IAEA, INDC(NDS)-0833, 2021, and for Bi arXiv:2503.19488). A site's number counts its element's sites in the structure's order. The gradients are calculated with harder PAW data than usual, which can change the gradients at elements other than Bi by about a tenth.", "Spin–orbit coupling is left out, which can move the gradients at and beside Bi. In our tests it moved some heavy elements' by next to nothing, and Bi's in Bi₂Se₃ by over half.", "The remaining notes are on the crystal's structure and ground state.", "The gap in r²SCAN is typically 20 to 30% too narrow, by our tests."], "caution": "Some of these results are doubtful; see the notes after them.", "structure": {"origin_choice": 2, "cell": {"a": 6.695, "b": 9.595, "c": 19.934}, "sites": [["Na", "8a", 0.125, 0.125, 0.125], ["Na", "16g", 0.125, 0.125, 0.2881], ["Ca", "16g", 0.125, 0.125, 0.4555], ["Bi", "8b", 0.125, 0.125, 0.625], ["O", "16f", 0.125, 0.4027, 0.125], ["O", "32h", 0.0992, 0.3711, 0.7981]], "relaxed_in": "r²SCAN", "starting_structure": "a measured one from the Crystallography Open Database"}, "values": {"sites": {"Na1": {"Vzz_1e21_V_per_m2": 1.75, "asymmetry": 0.72, "isotope": "23Na", "quadrupole_coupling_size_MHz": 4.39, "highest_NQR_line_MHz": 2.38}, "Na2": {"Vzz_1e21_V_per_m2": -0.6, "asymmetry": 0.4, "isotope": "23Na", "quadrupole_coupling_size_MHz": 1.52, "highest_NQR_line_MHz": 0.778}, "Ca": {"Vzz_1e21_V_per_m2": 2.43, "asymmetry": 0.16, "isotope": "43Ca", "quadrupole_coupling_size_MHz": 2.39, "highest_NQR_line_MHz": 0.512}, "Bi": {"Vzz_1e21_V_per_m2": 2.82, "asymmetry": 0.94, "Vzz_axis": "along a", "isotope": "209Bi", "quadrupole_coupling_size_MHz": 28.8, "highest_NQR_line_MHz": 4.43}, "O1": {"Vzz_1e21_V_per_m2": 10.2, "asymmetry": 0.12, "isotope": "17O", "quadrupole_coupling_size_MHz": 6.3, "highest_NQR_line_MHz": 1.89}, "O2": {"Vzz_1e21_V_per_m2": 9.66, "asymmetry": 0.05, "isotope": "17O", "quadrupole_coupling_size_MHz": 5.98, "highest_NQR_line_MHz": 1.79}}}, "ground_state": {"method": "r²SCAN", "program": "dft", "energy_above_hull_meV_per_atom": 0, "magnetic_order": "none"}, "notes_on_the_results": {"notes": ["By Löwdin's projections, Bi's p orbital along the axis of Vzz holds 0.59 electrons, and the two across it 0.59 each on average. These counts move charge from anions to cations, so they compare only between sites with like neighbours, and to about 0.03 electron. In our tests an imbalance of under 0.2 electron followed the gradient poorly.", "Where the asymmetry is near 1, Vzz's sign and axis say little."]}, "run_times": {"this_property": ["r²SCAN single point with electric field gradients (24 atoms, 135 k-points, 800 eV cutoff): 17 s on 16 vCPUs (AMD EPYC).", "r²SCAN single point (24 atoms, 135 k-points): 12 s on 16 vCPUs (AMD EPYC).", "Together these used 7.7 vCPU-minutes."]}}